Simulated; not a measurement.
{"fragment": "Mo((CH3)3CN)2(CH3NCH2)(N(CH3)2)", "formula": "MoC12H29N4", "face": "Mo₅Si₃(110)", "about": "Part of a network of reactions for the thermal atomic layer deposition of Mo5Si3 on itself. The slab was cut from the crystal at rev-vdW-DF2's lattice (a = 9.661, c = 4.905 Å), and is 6.8 Å thick, with its lowest 39% of atoms held and Si outermost. In rev-vdW-DF2 it had the lowest surface energy of 18 endings of 3 low-index faces that aren't polar, each in its smallest cell, at chemical potentials midway between those of the film's equilibria with its two neighbouring solids. In rev-vdW-DF2's tests of this slab with Cl, CO and an adatom, a finer k-mesh than the energies' moved an energy of adsorption by up to 0.01 eV (0.7%), a wider cell (where the site was the same) by 0.010 eV (0.5%), and more held layers by 0.11 eV (5.8%), where the percentages are of those energies' mean size.", "method": "Plane-wave PAW DFT. rev-vdW-DF2 made the structures and vibrations, from starts that learned potentials proposed, and r²SCAN+rVV10, optB88-vdW and RPBE are single points on those structures. optB88-vdW is close kin to rev-vdW-DF2, so their agreement shows little, and RPBE has no dispersion, so it binds large fragments too weakly. A star marks what is adsorbed. Each fragment is alone in its cell on a clean face, where a film that grows is crowded and rough. Energies are electronic, with no zero-point energy unless they say so. The slab is Mo50Si40, with its lowest 35 atoms held, in a cell of 1.68 nm² by 27.5 Å, with a dipole correction. Its k-mesh is 2×2 shifted for structures and 3×3 shifted for energies, which are extrapolated from a Gaussian smearing of 0.2 eV. Each energy had a search for lower electronic states. rev-vdW-DF2's also tested for a magnet, and the other methods have spin only where it found one. Free molecules and solids were relaxed in rev-vdW-DF2 too, in cells and meshes of their own, and each method has one cutoff for them and the slab. Atoms count as bonded within 1.22 times the sum of their covalent radii plus 0.1 Å, and hollows of different stacking aren't told apart. Wavenumbers are with the slab held still, so by the reduced mass the stretch of a bond to one of its atoms is too low, by up to about half where that atom is much the lighter.", "search": "The learned potential PET-MAD relaxed 112 starts, which were made by docking it at random sites. It then tried 96 changes to the lowest. Another learned potential relaxed 144 more starts. DFT relaxed 4 of the proposed structures.", "known_errors": ["Against 9 binding energies of H, O and small molecules on Ru, Rh and Ir, derived from measurements, the mean absolute error was 0.33 eV (29% of the mean size) in rev-vdW-DF2, 0.49 (43%) in r²SCAN+rVV10, 0.33 (29%) in optB88-vdW and 0.29 (25%) in RPBE. In rev-vdW-DF2, all of them were too strong. RPBE's error is mostly that of NH₃ and two alkanes, which it binds too weakly or not at all. In rev-vdW-DF2, 7 differences between them of over 0.2 eV (0.61 on average) were 25% off, and 100% had the right sign. So rev-vdW-DF2 missed our pass mark (0.2 eV and 25%, with differences under 50% off and 85% right in sign). Trends between faces are barely tested. No measured case had a halogen, a precursor or a large ligand, or was on Mo or a compound.", "In all 26 whole reactions that were checked against tabulated enthalpies (of metal halides, carbonyls and RuO₄), all four methods put the way from the gaseous precursor to the film too far uphill, by a mean 1.6 to 1.9 eV a molecule (47% to 57% of the mean size). Their spread doesn't show this error, and how it's shared among the steps is unknown.", "A random 75 early fragments were searched again, about three times as hard and from another seed. In rev-vdW-DF2 that found a state over 0.1 eV lower (3% of a mean formation energy) in 6 of them, by at most 0.8 eV. The larger ones among them had had about 50 to 65 starts on PET-MAD, where later ones have 112."], "first_starts_that_became_something_else_on_PET-MAD": {"Mo((CH3)3CN)2(N(CH3)2)* + CH3NCH2*": 20, "Mo((CH3)3CN)(CH3NCH2)(N(CH3)2)* + (CH3)3CN*": 6, "Mo((CH3)3CN)2(CH3NCH2)* + N(CH3)2*": 5}, "formation_energy_eV": {"reaction": "Mo(solid) + 12 CH4(g) + 4 NH3(g) → Mo((CH3)3CN)2(CH3NCH2)(N(CH3)2)* + 15.5 H2(g)", "rev-vdW-DF2": 8.71, "r²SCAN+rVV10": 10.0, "optB88-vdW": 8.3, "RPBE": 14.94, "range": "6.64 eV, 63% of their mean size (1.70 eV without RPBE)", "signs": "agree"}, "in_rev-vdW-DF2": {"bonded": "Mo to 2 Mo and 3 Si; C to 1 Mo; N to 1 Mo (×2); N to 2 Si; H to 1 Mo", "bonds_to_the_slab_Å": {"Mo1–Si(s)": [2.49, 3.04, 3.06], "Mo1–Mo(s)": [3.19, 3.23], "C2–Mo(s)": [2.23], "N5–Mo(s)": [2.14], "N37–Si(s)": [1.92, 1.94], "N42–Mo(s)": [2.2], "H45–Mo(s)": [2.02]}, "own_bonds_Å": {"Mo1–N5": 2.27, "C2–N5": 1.47, "N5–C6": 1.47, "C10–C14": 1.54, "C14–C15": 1.54, "C14–C19": 1.54, "Mo1–N23": 1.76, "C14–N23": 1.46, "C24–C28": 1.54, "C28–C29": 1.53, "C28–C33": 1.54, "Mo1–N37": 2.16, "C28–N37": 1.53, "Mo1–N42": 2.3, "C38–N42": 1.47, "N42–C43": 1.46}, "bader_charge_e": -1.6, "bader_charges_e": {"Mo1": 1.53, "C2": 0.01, "N5": -1.09, "C6": 0.31, "C10": 0.02, "C14": 0.38, "C15": 0.03, "C19": 0.03, "N23": -0.99, "C24": 0.01, "C28": 0.3, "C29": 0.02, "C33": 0.01, "N37": -1.61, "C38": 0.31, "N42": -1.07, "C43": 0.27}, "work_function_eV": {"clean": 4.94, "with_it": 3.73}, "d_band_centre_of_the_bonded_atoms_when_clean_eV": -0.32, "largest_move_of_a_slab_atom_Å": 0.25, "wavenumbers_cm-1": "54 67 74 78 88 90 102 118 136 141 164 187 192 203 211 214 219 226 235 250 257 264 269 277 283 287 291 297 309 314 327 330 358 366 377 386 394 419 452 457 483 492 494 532 540 547 557 588 619 755 785 847 884 888 896 896 901 907 926 930 979 1004 1008 1009 1011 1034 1054 1067 1081 1085 1094 1110 1140 1145 1154 1166 1172 1173 1188 1202 1207 1302 1336 1340 1343 1345 1367 1369 1372 1374 1385 1390 1411 1416 1418 1419 1421 1422 1424 1434 1434 1439 1442 1444 1446 1449 1454 1464 1520 2573 2881 2882 2896 2907 2925 2929 2931 2935 2946 2947 2951 2954 2982 2985 2988 2994 2999 3011 3012 3013 3018 3020 3022 3035 3038 3038 3043 3051", "poses_and_their_eV_above_it_on_the_structures_mesh": [["Mo to 2 Mo and 3 Si; C to 1 Mo; N to 1 Mo (×2); N to 2 Si; H to 1 Mo", 0.0], ["Mo to 1 Si; C to 1 Si; N to 1 Mo; N to 1 Si", 0.07], ["Mo to 2 Mo and 3 Si; C to 2 Mo; H to 1 Mo; N to 1 Mo (×2); N to 2 Si", 0.08], ["Mo to 2 Mo and 3 Si; C to 1 Mo (×2); N to 1 Mo (×2); N to 2 Si; H to 1 Mo", 0.14]], "structure_Å": "Mo1 0.00 0.00 1.29; C2 3.06 -0.13 1.17; H3 2.76 -1.00 1.76; H4 4.03 0.24 1.54; N5 2.06 0.94 1.26; C6 2.43 1.88 2.33; H7 1.70 2.68 2.42; H8 2.49 1.35 3.30; H9 3.42 2.33 2.14; C10 1.57 -3.11 3.43; H11 0.81 -3.72 2.92; H12 2.44 -3.02 2.75; H13 1.90 -3.64 4.33; C14 1.02 -1.72 3.80; C15 2.13 -0.92 4.52; H16 2.46 -1.48 5.41; H17 3.01 -0.78 3.87; H18 1.76 0.06 4.84; C19 -0.14 -1.87 4.81; H20 -0.57 -0.89 5.06; H21 -0.93 -2.53 4.43; H22 0.25 -2.32 5.74; N23 0.58 -1.02 2.61; C24 -2.93 2.92 2.78; H25 -3.24 3.55 1.93; H26 -3.20 3.46 3.71; H27 -3.52 1.99 2.75; C28 -1.42 2.67 2.76; C29 -1.01 1.85 3.98; H30 0.07 1.67 4.00; H31 -1.52 0.87 3.98; H32 -1.29 2.38 4.90; C33 -0.73 4.05 2.81; H34 0.36 3.97 2.83; H35 -1.05 4.57 3.73; H36 -1.03 4.67 1.96; N37 -1.00 1.90 1.50; C38 -2.95 -0.92 2.40; H39 -2.54 -1.16 3.40; H40 -3.22 0.14 2.39; H41 -3.87 -1.51 2.26; N42 -1.95 -1.22 1.37; C43 -1.61 -2.62 1.56; H44 -2.47 -3.29 1.38; H45 -0.68 -2.91 0.98; H46 -1.24 -2.83 2.58; Si(s) 0.56 -0.97 -0.93; Mo(s) 1.96 1.49 -0.80; Mo(s) -2.27 -0.85 -0.78; Si(s) -0.14 2.79 0.03; Si(s) -2.24 1.62 0.04; Mo(s) 3.38 -0.89 -0.90; Mo(s) -0.97 -3.36 -0.96"}, "run_times": ["a search for a fragment's poses with the learned potential PET-MAD (136 atoms): 2,370 s on 16 vCPUs (Intel Xeon).", "relaxations with a learned potential, and not DFT (136 atoms): 41 s on one shared H100.", "rev-vdW-DF2 relaxation of a slab, 5 runs (90 to 136 atoms): 49 to 1,511 s each on 16 vCPUs (AMD EPYC, Intel Xeon).", "rev-vdW-DF2 single point on a slab, with a search for lower electronic states, 4 runs (90 to 136 atoms): 149 to 1,838 s each on 16 vCPUs (AMD EPYC, Intel Xeon).", "r²SCAN+rVV10 single point on a slab, with a search for lower electronic states, 2 runs (90 to 136 atoms): 187 to 627 s each on 16 vCPUs (AMD EPYC, Intel Xeon).", "optB88-vdW single point on a slab, with a search for lower electronic states, 2 runs (90 to 136 atoms): 125 to 159 s each on 16 vCPUs (AMD EPYC, Intel Xeon).", "RPBE single point on a slab, with a search for lower electronic states, 2 runs (90 to 136 atoms): 66 to 67 s each on 16 vCPUs (AMD EPYC).", "rev-vdW-DF2 force constants of an adsorbate by finite differences in the DFT code, 8 runs (136 atoms): 921 to 3,491 s each on 16 vCPUs (AMD EPYC, Intel Xeon)."]}